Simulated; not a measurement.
{"series": "The ions of Hf(NMe2)2X2, in the gas", "what_changes": "the ligand X", "about": "These values are gathered from the members' own records, and the series may have further members that aren't given here. A pair of members is compared in the methods that have both. The methods disagree on it if two put it in opposite orders, each by more than any stated margin, and it's otherwise too close to tell if one is within that margin. Signs are counted likewise. A percentage is null where the mean size is within the margin. Agreement between methods doesn't show that they're right.", "quantities": [{"quantity": "the vertical ionisation energy, in eV", "methods_and_checks": ["Single points in PySCF, in a triple-zeta basis with diffuse functions (quadruple zeta for CCSD(T)), on ωB97X-D3(BJ) structures, with a shared spin–orbit shift and, unless the value is vertical, zero-point energy. A member may never have been made. The check that follows covers only the members that are marked as within it. On 24 measured vertical ionisation energies of transition metals' compounds (d⁰ and d¹⁰ halides and oxides, metallocenes and two carbonyls), ωB97M-V is off by a mean of 0.22 eV (2.3%), which passes the limit of 5% that was set beforehand, as do its trends."], "members": [{"member": "HfF2(NMe2)2 (X = F)", "ωB97M-V": 8.4, "PBE0-D3(BJ)": 8.21, "r²SCAN-D4": 7.96, "B2GP-PLYP-D3(BJ)": 8.4}, {"member": "HfCl2(NMe2)2 (X = Cl)", "ωB97M-V": 8.53, "PBE0-D3(BJ)": 8.34, "r²SCAN-D4": 8.09, "B2GP-PLYP-D3(BJ)": 8.53}, {"member": "Hf(NH2)2(NMe2)2 (X = NH2, amido)", "ωB97M-V": 7.83, "PBE0-D3(BJ)": 7.47, "r²SCAN-D4": 7.19, "B2GP-PLYP-D3(BJ)": 7.82}, {"member": "Hf(NMe2)2(OH)2 (X = OH, hydroxo)", "ωB97M-V": 7.72, "PBE0-D3(BJ)": 7.31, "r²SCAN-D4": 7.07, "B2GP-PLYP-D3(BJ)": 7.56}], "agreement": {"margin": 0.05, "all methods": {"on_each_member's_sign": {"agree": 4, "disagree": 0}, "on_each_pair's_order": {"agree": 6, "disagree": 0}}, "PBE0-D3(BJ) against ωB97M-V": {"on_each_member's_sign": {"agree": 4, "disagree": 0}, "on_each_pair's_order": {"agree": 6, "disagree": 0}, "mean_difference": -0.287, "mean_absolute_difference_as_percent_of_the_mean_size": 3.5, "mean_absolute_difference_in_changes_between_members_as_percent_of_their_mean_size": 27.7}, "r²SCAN-D4 against ωB97M-V": {"on_each_member's_sign": {"agree": 4, "disagree": 0}, "on_each_pair's_order": {"agree": 6, "disagree": 0}, "mean_difference": -0.542, "mean_absolute_difference_as_percent_of_the_mean_size": 6.7, "mean_absolute_difference_in_changes_between_members_as_percent_of_their_mean_size": 27.7}, "B2GP-PLYP-D3(BJ) against ωB97M-V": {"on_each_member's_sign": {"agree": 4, "disagree": 0}, "on_each_pair's_order": {"agree": 6, "disagree": 0}, "mean_difference": -0.0425, "mean_absolute_difference_as_percent_of_the_mean_size": 0.5, "mean_absolute_difference_in_changes_between_members_as_percent_of_their_mean_size": 16.3}}}, {"quantity": "the adiabatic ionisation energy, in eV", "methods_and_checks": ["Single points in PySCF, in a triple-zeta basis with diffuse functions (quadruple zeta for CCSD(T)), on ωB97X-D3(BJ) structures, with a shared spin–orbit shift and, unless the value is vertical, zero-point energy. A member may never have been made. Each ion has the lowest form that any start reached. Other isomers weren't searched for, and may lie lower. The check that follows covers only the members that are marked as within it. On 23 measured adiabatic ionisation energies of transition metals' compounds (small oxides, carbonyls, Cp compounds and three monofluorides), ωB97M-V is off by a mean of 0.22 eV (2.9%), which passes the limit of 5% that was set beforehand, as do its trends."], "members": [{"member": "HfF2(NMe2)2 (X = F)", "ωB97M-V": 7.76, "PBE0-D3(BJ)": 7.51, "r²SCAN-D4": 7.35, "B2GP-PLYP-D3(BJ)": 7.72}, {"member": "HfCl2(NMe2)2 (X = Cl)", "ωB97M-V": 7.9, "PBE0-D3(BJ)": 7.65, "r²SCAN-D4": 7.51, "B2GP-PLYP-D3(BJ)": 7.85}, {"member": "Hf(NH2)2(NMe2)2 (X = NH2, amido)", "ωB97M-V": 7.09, "PBE0-D3(BJ)": 6.85, "r²SCAN-D4": 6.72, "B2GP-PLYP-D3(BJ)": 7.05}, {"member": "Hf(NMe2)2(OH)2 (X = OH, hydroxo)", "ωB97M-V": 7.13, "PBE0-D3(BJ)": 6.86, "r²SCAN-D4": 6.69, "B2GP-PLYP-D3(BJ)": 7.08}], "agreement": {"margin": 0.05, "all methods": {"on_each_member's_sign": {"agree": 4, "disagree": 0}, "on_each_pair's_order": {"agree": 5, "disagree": 0, "too_close_to_tell": 1}}, "PBE0-D3(BJ) against ωB97M-V": {"on_each_member's_sign": {"agree": 4, "disagree": 0}, "on_each_pair's_order": {"agree": 5, "disagree": 0, "too_close_to_tell": 1}, "mean_difference": -0.252, "mean_absolute_difference_as_percent_of_the_mean_size": 3.4, "mean_absolute_difference_in_changes_between_members_as_percent_of_their_mean_size": 2.9}, "r²SCAN-D4 against ωB97M-V": {"on_each_member's_sign": {"agree": 4, "disagree": 0}, "on_each_pair's_order": {"agree": 5, "disagree": 0, "too_close_to_tell": 1}, "mean_difference": -0.403, "mean_absolute_difference_as_percent_of_the_mean_size": 5.4, "mean_absolute_difference_in_changes_between_members_as_percent_of_their_mean_size": 7.5}, "B2GP-PLYP-D3(BJ) against ωB97M-V": {"on_each_member's_sign": {"agree": 4, "disagree": 0}, "on_each_pair's_order": {"agree": 5, "disagree": 0, "too_close_to_tell": 1}, "mean_difference": -0.045, "mean_absolute_difference_as_percent_of_the_mean_size": 0.6, "mean_absolute_difference_in_changes_between_members_as_percent_of_their_mean_size": 1.3}}}, {"quantity": "the adiabatic electron affinity, in eV", "methods_and_checks": ["Single points in PySCF, in a triple-zeta basis with diffuse functions (quadruple zeta for CCSD(T)), on ωB97X-D3(BJ) structures, with a shared spin–orbit shift and, unless the value is vertical, zero-point energy. A member may never have been made. Each ion has the lowest form that any start reached. Other isomers weren't searched for, and may lie lower. The check that follows covers only the members that are marked as within it. On 36 measured adiabatic electron affinities of transition metals' compounds (mostly oxides and carbonyls, with only two halides), ωB97M-V is off by a mean of 0.20 eV (9.8%), which passes the limit of 12% that was set beforehand, as do its trends."], "members": [{"member": "HfF2(NMe2)2 (X = F)", "note": "In ωB97M-V the anion lies above the neutral and a free electron, so it's at best metastable.", "ωB97M-V": -0.18, "PBE0-D3(BJ)": -0.18, "r²SCAN-D4": -0.13, "B2GP-PLYP-D3(BJ)": -0.19}, {"member": "HfCl2(NMe2)2 (X = Cl)", "ωB97M-V": 0.09, "PBE0-D3(BJ)": 0.14, "r²SCAN-D4": 0.18, "B2GP-PLYP-D3(BJ)": 0.01}, {"member": "Hf(NH2)2(NMe2)2 (X = NH2, amido)", "note": "No form of Hf(NH2)2(NMe2)2⁻ was found that holds its electron and lies less than 1 eV above Hf(NH2)2(NMe2)2, in ωB97X-D3(BJ) and without zero-point energy."}, {"member": "Hf(NMe2)2(OH)2 (X = OH, hydroxo)", "note": "No form of Hf(NMe2)2(OH)2⁻ was found that holds its electron and lies less than 1 eV above Hf(NMe2)2(OH)2, in ωB97X-D3(BJ) and without zero-point energy."}], "agreement": {"margin": 0.05, "all methods": {"on_each_member's_sign": {"agree": 1, "disagree": 0, "too_close_to_tell": 1}, "on_each_pair's_order": {"agree": 1, "disagree": 0}}, "PBE0-D3(BJ) against ωB97M-V": {"on_each_member's_sign": {"agree": 2, "disagree": 0}, "on_each_pair's_order": {"agree": 1, "disagree": 0}, "mean_difference": 0.025, "mean_absolute_difference_as_percent_of_the_mean_size": 18.5, "mean_absolute_difference_in_changes_between_members_as_percent_of_their_mean_size": 18.5}, "r²SCAN-D4 against ωB97M-V": {"on_each_member's_sign": {"agree": 2, "disagree": 0}, "on_each_pair's_order": {"agree": 1, "disagree": 0}, "mean_difference": 0.07, "mean_absolute_difference_as_percent_of_the_mean_size": 51.9, "mean_absolute_difference_in_changes_between_members_as_percent_of_their_mean_size": 14.8}, "B2GP-PLYP-D3(BJ) against ωB97M-V": {"on_each_member's_sign": {"agree": 1, "disagree": 0, "too_close_to_tell": 1}, "on_each_pair's_order": {"agree": 1, "disagree": 0}, "mean_difference": -0.045, "mean_absolute_difference_as_percent_of_the_mean_size": 33.3, "mean_absolute_difference_in_changes_between_members_as_percent_of_their_mean_size": 25.9}}}, {"quantity": "the peak of the total cross section for ionisation by electrons, in Å²", "methods_and_checks": ["The binary-encounter-Bethe (BEB) model, on PySCF's Hartree–Fock orbitals with its threshold moved to DFT's ionisation energy, or on G₀W₀'s levels from ωB97X-D3(BJ). Both have core potentials beyond Ne. On 1 measured peak cross section of a transition metal's compound, BEB on Hartree–Fock's levels is off by 0.30 Å² (2.0%), but that is too few to judge."], "members": [{"member": "HfF2(NMe2)2 (X = F)", "BEB on Hartree–Fock's levels": 20.0, "BEB on G₀W₀'s levels": 23.1}, {"member": "HfCl2(NMe2)2 (X = Cl)", "BEB on Hartree–Fock's levels": 24.8, "BEB on G₀W₀'s levels": 28.3}, {"member": "Hf(NH2)2(NMe2)2 (X = NH2, amido)", "BEB on Hartree–Fock's levels": 25.0, "BEB on G₀W₀'s levels": 28.8}, {"member": "Hf(NMe2)2(OH)2 (X = OH, hydroxo)", "BEB on Hartree–Fock's levels": 23.1, "BEB on G₀W₀'s levels": 26.7}], "agreement": {"BEB on G₀W₀'s levels against BEB on Hartree–Fock's levels": {"on_each_member's_sign": {"agree": 4, "disagree": 0}, "on_each_pair's_order": {"agree": 6, "disagree": 0}, "mean_difference": 3.5, "mean_absolute_difference_as_percent_of_the_mean_size": 15.1, "mean_absolute_difference_in_changes_between_members_as_percent_of_their_mean_size": 13.2}}}, {"quantity": "the mean static electronic polarisability, in Å³", "methods_and_checks": ["ωB97M-V without its VV10 term, in PySCF, with all electrons in x2c-TZVPPall and diffuse functions. The polarisability is the electronic part alone, from the dipole in small static fields. The check that follows covers only the members that are marked as within it. On 16 measured polarisabilities (of hydrides, halides, three metallocenes and OsO4), ωB97M-V is off by a mean of 0.31 Å³ (3.6%), which passes the limit of 6% that was set beforehand, as do its trends."], "members": [{"member": "HfF2(NMe2)2 (X = F)", "ωB97M-V": 16.0}, {"member": "HfCl2(NMe2)2 (X = Cl)", "ωB97M-V": 20.6}, {"member": "Hf(NH2)2(NMe2)2 (X = NH2, amido)", "ωB97M-V": 19.6}, {"member": "Hf(NMe2)2(OH)2 (X = OH, hydroxo)", "ωB97M-V": 17.8}]}]}